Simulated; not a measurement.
{"formula": "TaNiCuAl", "space_group": "F-43m", "property": "Bader charges", "method": {"name": "r²SCAN, with Bader's analysis of the density", "program": "our DFT code", "known_error": "In our tests on over 100 crystals, our DFT code's and VASP's mean charges of an element differed by 0.01 e in the median, and by about 0.3 e at most, in perchlorates, where our DFT code's match a calculation with all the electrons."}, "notes": ["A Bader charge is not an oxidation state: in a salt it's usually smaller, and in an alloy it also counts how the atoms share the space.", "Our own script averages the atoms' charges, and gives any maximum of the density on a bond between two like atoms of a non-metal or metalloid to those atoms.", "Electrons between the atoms, as in an electride, count as an atom's unless the density has a maximum there.", "The values leave out spin–orbit coupling."], "values": {"mean_charges_e": {"Ta": 1.08, "Ni": -1.46, "Cu": -1.09, "Al": 1.47}, "mean_basin_volumes_Å3": {"Ta": 14.4, "Ni": 16.4, "Cu": 15.2, "Al": 7.8}}, "structure": {"cell": {"a": 5.99}, "sites": [["Ta", "4a", 0, 0, 0], ["Ni", "4c", 0.25, 0.25, 0.25], ["Cu", "4d", 0.75, 0.75, 0.75], ["Al", "4b", 0.5, 0.5, 0.5]], "relaxed_in": "r²SCAN", "starting_structure": "a calculated one from the Open Quantum Materials Database"}, "ground_state": {"method": "r²SCAN", "program": "our DFT code", "energy_above_hull_meV_per_atom": 85, "magnetic_order": "none"}, "run_times": {"this_property": ["Our DFT code, r²SCAN single point with Bader charges (4 atoms, 16×16×16 k-mesh): 32 s on 4 vCPUs (Intel Xeon)."]}}